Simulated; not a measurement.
{"formula": "CdSeO3", "space_group": "Pnma", "property": "phonon spectrum", "method": {"name": "harmonic phonons by finite displacements in r²SCAN", "program": "The DFT code for the forces and phonopy 4.13 for the interpolation, with our own scripts for the force constants and sums", "known_error": "In our tests of r²SCAN on insulators without moments, the highest optical frequency at Γ, without any longitudinal shift, was typically 1.3% from the measured one (91 crystals) and the entropy at 298 K 1.2% (62), with nine in ten within about 6 and 4%, but one soft polar mode was 30% too low."}, "notes": ["The force constants are from frozen waves at 8 distinct wavevectors, on a superlattice that is at least 10 Å across.", "The LO–TO splitting is from Born charges and ε∞ found by perturbation theory with r²SCAN.", "The optical frequencies at Γ are without the shift of the longitudinal modes.", "The sums over the modes are given whether or not the crystal survives to each temperature, and leave out anharmonicity and thermal expansion.", "An instability between the calculated wavevectors could be missed, as could a weak one to a uniform strain.", "The Debye temperature is that of a Debye spectrum with the same mean frequency, and can lie far from the usual one, which rests on the sound waves.", "The dispersion's lines are in the reciprocal axes of the conventional cell, and run from Γ up to the wave that doubles the primitive cell. A point with * is interpolated, which is least sure for the lowest branches, and can make a real mode imaginary. At ζ = 0 the longitudinal modes have their shift for that direction.", "Wavevectors q are in the reciprocal axes of the conventional cell.", "The remaining notes are on the crystal's structure and ground state.", "The gap in r²SCAN is typically 20 to 30% too narrow, by our tests."], "structure": {"cell": {"a": 6.325, "b": 8.119, "c": 5.306}, "sites": [["Cd", "4a", 0, 0, 0], ["Se", "4c", 0.0293, 0.25, 0.4831], ["O", "4c", 0.0893, 0.25, 0.7971], ["O", "8d", 0.175, 0.0872, 0.3693]], "relaxed_in": "r²SCAN", "starting_structure": "a measured one from the Crystallography Open Database"}, "values": {"has_imaginary_modes": false, "highest_frequency_cm-1": 797, "optical_frequencies_at_gamma_cm-1": [59, 71, 78, 90, 91, 111, 114, 115, 121, 127, 129, 132, 134, 135, 140, 143, 147, 149, 176, 177, 181, 182, 190, 200, 231, 238, 249, 250, 262, 267, 294, 297, 341, 347, 363, 372, 375, 402, 405, 418, 437, 438, 457, 469, 481, 652, 663, 673, 679, 687, 688, 703, 747, 770, 772, 773, 790], "highest_longitudinal_frequency_at_gamma_cm-1": 797, "frequencies_at_zone_boundary_cm-1": {"q = (0, 1/2, 0)": [39, 39, 61, 61, 86, 86, 92, 92, 93, 93, 100, 100, 128, 128, 128, 128, 144, 144, 160, 160, 173, 173, 180, 180, 200, 200, 214, 214, 222, 222, 253, 253, 294, 294, 339, 339, 358, 358, 361, 361, 410, 410, 423, 423, 454, 454, 475, 475, 662, 662, 687, 687, 689, 689, 759, 759, 773, 773, 782, 782], "q = (1/2, 0, 0)": [48, 48, 57, 57, 81, 81, 93, 93, 107, 107, 129, 129, 129, 129, 140, 140, 141, 141, 142, 142, 163, 163, 172, 172, 172, 172, 231, 231, 239, 239, 251, 251, 280, 280, 340, 340, 342, 342, 371, 371, 402, 402, 430, 430, 457, 457, 492, 492, 656, 656, 677, 677, 702, 702, 714, 714, 772, 772, 792, 792], "q = (1/2, 0, 1/2)": [64, 64, 76, 76, 85, 85, 86, 86, 94, 94, 107, 107, 116, 116, 135, 135, 155, 155, 158, 158, 160, 160, 168, 168, 189, 189, 235, 235, 252, 252, 252, 252, 258, 258, 317, 317, 339, 339, 375, 375, 416, 416, 432, 432, 458, 458, 463, 463, 679, 679, 689, 689, 695, 695, 718, 718, 778, 778, 792, 792], "q = (0, 0, 1/2)": [65, 65, 68, 68, 81, 81, 86, 86, 94, 94, 121, 121, 130, 130, 146, 146, 148, 148, 151, 151, 163, 163, 165, 165, 169, 169, 233, 233, 235, 235, 266, 266, 267, 267, 306, 306, 340, 340, 373, 373, 411, 411, 438, 438, 462, 462, 466, 466, 664, 664, 689, 689, 704, 704, 745, 745, 777, 777, 787, 787], "q = (0, 1/2, 1/2)": [66, 66, 68, 68, 81, 81, 85, 85, 101, 101, 104, 104, 130, 130, 140, 140, 155, 155, 158, 158, 163, 163, 165, 165, 201, 201, 205, 205, 242, 242, 257, 257, 286, 286, 287, 287, 354, 354, 364, 364, 412, 412, 439, 439, 460, 460, 468, 468, 666, 666, 678, 678, 727, 727, 732, 732, 778, 778, 787, 787], "q = (1/2, 1/2, 0)": [72, 72, 72, 72, 81, 81, 81, 81, 107, 107, 107, 107, 133, 133, 133, 133, 149, 149, 149, 149, 158, 158, 158, 158, 207, 207, 207, 207, 241, 241, 241, 241, 315, 315, 315, 315, 359, 359, 359, 359, 415, 415, 415, 415, 473, 473, 473, 473, 680, 680, 680, 680, 702, 702, 702, 702, 783, 783, 783, 783], "q = (1/2, 1/2, 1/2)": [78, 78, 78, 78, 83, 83, 83, 83, 97, 97, 97, 97, 128, 128, 128, 128, 152, 152, 152, 152, 164, 164, 164, 164, 210, 210, 210, 210, 249, 249, 249, 249, 291, 291, 291, 291, 358, 358, 358, 358, 428, 428, 428, 428, 460, 460, 460, 460, 677, 677, 677, 677, 715, 715, 715, 715, 784, 784, 784, 784]}, "dispersion_cm-1": {"(ζ, 0, 0)": {"ζ = 0": [0, 0, 0, 59, 71, 81, 90, 91, 111, 114, 115, 121, 127, 129, 132, 134, 135, 143, 147, 149, 174, 176, 177, 181, 188, 190, 200, 231, 238, 249, 250, 262, 267, 294, 297, 341, 352, 363, 372, 375, 403, 405, 418, 437, 438, 469, 481, 502, 652, 663, 673, 679, 687, 688, 708, 747, 770, 772, 790, 797], "ζ = 1/4*": [26, 31, 57, 65, 65, 75, 93, 94, 105, 112, 122, 123, 128, 129, 130, 135, 140, 145, 147, 152, 165, 168, 177, 178, 178, 179, 216, 230, 235, 249, 250, 256, 270, 292, 311, 341, 347, 364, 366, 374, 401, 404, 423, 435, 445, 466, 485, 499, 653, 661, 674, 682, 690, 695, 707, 737, 771, 772, 791, 794], "ζ = 1/2": [48, 48, 57, 57, 81, 81, 93, 93, 107, 107, 129, 129, 129, 129, 140, 140, 141, 141, 142, 142, 163, 163, 172, 172, 172, 172, 231, 231, 239, 239, 251, 251, 280, 280, 340, 340, 342, 342, 371, 371, 402, 402, 430, 430, 457, 457, 492, 492, 656, 656, 677, 677, 702, 702, 714, 714, 772, 772, 792, 792]}, "(0, ζ, 0)": {"ζ = 0": [0, 0, 0, 61, 71, 78, 90, 91, 111, 115, 117, 121, 127, 129, 132, 134, 140, 143, 147, 149, 176, 177, 179, 181, 182, 190, 200, 231, 238, 249, 250, 262, 267, 297, 315, 341, 347, 363, 372, 375, 403, 405, 418, 438, 452, 457, 469, 481, 652, 673, 679, 687, 688, 703, 747, 770, 770, 772, 773, 790], "ζ = 1/4*": [20, 31, 43, 57, 80, 82, 86, 92, 101, 107, 111, 118, 123, 123, 128, 136, 146, 146, 152, 154, 176, 178, 179, 181, 181, 197, 207, 221, 230, 239, 249, 260, 277, 309, 312, 347, 351, 362, 364, 371, 405, 410, 416, 434, 452, 456, 471, 479, 655, 672, 677, 688, 690, 698, 751, 765, 772, 773, 776, 788], "ζ = 1/2": [39, 39, 61, 61, 86, 86, 92, 92, 93, 93, 100, 100, 128, 128, 128, 128, 144, 144, 160, 160, 173, 173, 180, 180, 200, 200, 214, 214, 222, 222, 253, 253, 294, 294, 339, 339, 358, 358, 361, 361, 410, 410, 423, 423, 454, 454, 475, 475, 662, 662, 687, 687, 689, 689, 759, 759, 773, 773, 782, 782]}, "(0, 0, ζ)": {"ζ = 0": [0, 0, 0, 59, 71, 78, 90, 91, 111, 114, 115, 121, 128, 129, 132, 134, 135, 140, 143, 147, 172, 176, 177, 182, 190, 191, 200, 231, 238, 249, 250, 267, 286, 294, 297, 347, 353, 363, 372, 375, 403, 405, 418, 437, 438, 457, 481, 484, 652, 663, 673, 679, 688, 703, 747, 770, 772, 773, 778, 797], "ζ = 1/4*": [37, 46, 71, 73, 74, 83, 84, 89, 100, 100, 102, 109, 125, 128, 129, 140, 145, 147, 157, 165, 166, 169, 170, 175, 181, 182, 210, 230, 236, 247, 257, 276, 277, 279, 281, 342, 346, 349, 369, 374, 407, 408, 428, 440, 447, 458, 476, 478, 655, 675, 676, 680, 690, 718, 734, 764, 774, 777, 779, 795], "ζ = 1/2": [65, 65, 68, 68, 81, 81, 86, 86, 94, 94, 121, 121, 130, 130, 146, 146, 148, 148, 151, 151, 163, 163, 165, 165, 169, 169, 233, 233, 235, 235, 266, 266, 267, 267, 306, 306, 340, 340, 373, 373, 411, 411, 438, 438, 462, 462, 466, 466, 664, 664, 689, 689, 704, 704, 745, 745, 777, 777, 787, 787]}}, "density_of_states": {"bin_width_cm-1": 40, "percent_of_modes": [1, 8, 12, 14, 9, 6, 7, 4, 5, 3, 7, 6, 1, 0, 0, 0, 4, 7, 2, 7]}, "mean_frequency_cm-1": 325, "mean_frequency_by_element_cm-1": {"Cd": 118, "Se": 256, "O": 416}, "debye_temperature_of_the_mean_frequency_K": 623, "widest_gap_cm-1": 150, "branch_groups": [{"branches": 40, "range_cm-1": [0, 376], "kinetic_energy_percent": {"O": 47, "Cd": 30, "Se": 24}}, {"branches": 8, "range_cm-1": [401, 502], "kinetic_energy_percent": {"O": 92}}, {"branches": 12, "range_cm-1": [652, 797], "kinetic_energy_percent": {"O": 84, "Se": 16}}], "zero_point_energy_meV_per_atom": 60.4, "vibrational_free_energy_meV_per_atom": {"50 K": 60, "100 K": 57, "200 K": 45, "298 K": 24, "600 K": -77, "1000 K": -266}, "vibrational_entropy_J_per_K_mol_atoms": {"50 K": 2.3, "100 K": 7.5, "200 K": 16.7, "298 K": 24.0, "600 K": 39.1, "1000 K": 51.3}, "isochoric_heat_capacity_J_per_K_mol_atoms": {"50 K": 4.7, "100 K": 10.3, "200 K": 16.4, "298 K": 19.7, "600 K": 23.2, "1000 K": 24.3}, "isochoric_specific_heat_at_298_K_J_per_g_K": 0.411, "mean_on_site_force_constant_N_per_m": {"Cd": 116, "Se": 532, "O": 209}, "rms_displacement_along_one_axis_at_298_K_Å": {"Cd": 0.094, "Se": 0.084, "O": 0.103}, "rms_displacement_along_one_axis_at_0_K_Å": {"Cd": 0.04, "Se": 0.038, "O": 0.061}, "rms_displacement_by_axis_at_298_K_Å": {"Cd": {"a": 0.095, "b": 0.095, "c": 0.092}, "Se": {"a": 0.08, "b": 0.091, "c": 0.08}, "O": {"a": 0.108, "b": 0.102, "c": 0.097}}}, "measured": ["Measured on CdSeO3 (phase not stated): standard entropy 142.26 J/(mol K).", "Measured on CdSeO3 (phase not stated): standard entropy 34 cal/(mol K) (298 K)."], "ground_state": {"method": "r²SCAN", "program": "dft", "energy_above_hull_meV_per_atom": 0, "magnetic_order": "none"}, "notes_on_the_results": {"notes": ["The zone's boundary is listed only where a wave doubles the cell. The softest mode there has 57% of its kinetic energy on Cd, 27% on Se and 16% on O, and moves the atoms mostly along a. Cd moves furthest."]}, "run_times": {"this_property": ["r²SCAN single point (20 atoms, 64 k-points): 27 s on 4 vCPUs (AMD EPYC).", "r²SCAN single point, 80 runs: from 7 s (20 atoms, 64 k-points) to 32 s (40 atoms, 32 k-points) on 16 vCPUs, summing to 28 min.", "r²SCAN DFPT permittivity and Born charges with their ground state (20 atoms, 36 k-points, further k-points of its own for the field's response): 12 s on 16 vCPUs (AMD EPYC).", "phonopy, phonon spectrum and thermal properties from given force constants (20 atoms): 4 s on 4 vCPUs (AMD EPYC).", "phonopy, phonon density of states from given force constants (20 atoms): 3 s on 4 vCPUs (AMD EPYC).", "phonopy, phonon dispersion from given force constants (20 atoms): 2 s on 4 vCPUs (AMD EPYC).", "Together these used 7.7 vCPU-hours."]}}